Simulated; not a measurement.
{"material": "amorphous Lu₀.₆Hf₀.₄O₁.₇ on GaN", "family": "amorphous insulators on GaN and silicon carbide", "design": {"channel": "GaN", "host": "Lu", "guest": "Hf", "share": 0.4, "nitrogen": 0}, "what": "one periodic stack of amorphous Lu₀.₆Hf₀.₄O₁.₇ and GaN(0001), with two interfaces", "formula": "Ga120Hf16Lu24H18N120O77", "method": "Quenched from the melt with the learned potential PET-MAD, and partly relaxed in r²SCAN with the channel's inner planes held. The barriers use this stack's line-up, HSE06 edges for the channel, and dielectric-dependent PBE0 edges for the vibrating glass. The channel is two mirrored halves, whose backs are capped with hydrogen and face each other across a gap.", "check_against_measurements": {"summary": "Barriers for holes were compared with 18 photoemission values from three groups, mostly of simple oxides on GaN. A change of insulator within one group's values was 0.63 eV off, against 1.03 eV for predicting no change, but among the metal oxides alone it was hardly better than predicting no change. Barriers for electrons failed the same check (1.6 eV off, no better than no change), and oxynitrides, the interface's own dipole and the other properties are unchecked.", "properties": {"barrier for holes": {"bar": "missed, with an error in a change of 0.63 eV, where 0.5 was allowed and predicting no change gives 1.03", "least_change_taken_as_resolved": "0.65 eV"}}, "failed": {"barrier for electrons": "an error in a change of 1.63 eV, against a bar of 0.50 and 1.60 for predicting no change"}}, "known_limit": "Against 12 measured cases on GaN and SiC, ten of this method's conduction edges were within about 0.8 eV, as often high as low. MgO's was about 3 eV too low, and that of an oxide of Al and Ti 1.5 eV too high. So a change in the barrier for electrons between insulators was no better than predicting none.", "caveats": ["By our own rule, a cell is partly crystallised if its cations' strongest Bragg peak is over half a perfect crystal's. Glassy ones have 0.15 to 0.4 of it, and some lie between.", "The hybrid's gaps of these glasses can miss those of real films by about 2 eV either way. Silica's is 9.9 eV against a measured 8.9 (Afanas'ev and Stesmans, 2000), and MgO's barriers on GaN are 2.3 eV for holes and 0.1 for electrons, against a measured 1.2 and 2.8 (Supardan and colleagues, 2019)."], "quench_ps": 13.8, "partly_crystallised": false, "strongest_bragg_peak_of_the_cations": 0.338, "barriers_ev": {"electrons": 1.513, "holes": 1.338}, "r2scan_gap_at_one_k_point_ev": 2.322, "largest_force_left_ev_angstrom": 0.1, "structure_from_learned_potential": {"lattice_angstrom": [[9.567, 5.524, 0.0], [-9.567, 5.524, 0.0], [0.0, 0.0, 45.54]], "sites_fractional": [["Ga", 0.9882, 0.4918, 0.617], ["Ga", 0.1578, 0.8315, 0.6149], ["Ga", 0.9934, 0.9951, 0.6174], ["Ga", 0.1582, 0.3274, 0.6153], ["Ga", 0.3265, 0.6616, 0.6164], ["Ga", 0.3271, 0.1654, 0.6148], ["Ga", 0.4912, 0.4946, 0.6143], ["Ga", 0.6599, 0.8311, 0.6165], ["Ga", 0.4915, 0.9976, 0.6141], ["Ga", 0.6559, 0.3279, 0.6135], ["Ga", 0.8244, 0.6646, 0.6173], ["Ga", 0.8267, 0.1645, 0.6158], ["N", 0.157, 0.6621, 0.6032], ["N", 0.3243, 0.9972, 0.6011], ["N", 0.1591, 0.1611, 0.6019], ["N", 0.3251, 0.4951, 0.6015], ["N", 0.4922, 0.8293, 0.602], ["N", 0.4919, 0.3301, 0.6005], ["N", 0.6585, 0.6638, 0.6021], ["N", 0.8277, 0.9976, 0.6027], ["N", 0.661, 0.1627, 0.6011], ["N", 0.8255, 0.4981, 0.6025], ["N", 0.9914, 0.8295, 0.6021], ["N", 0.993, 0.3305, 0.6017], ["Ga", 0.1655, 0.6659, 0.5596], ["Ga", 0.3321, 0.9998, 0.5585], ["Ga", 0.1655, 0.1657, 0.5591], ["Ga", 0.3322, 0.4994, 0.5589], ["Ga", 0.4992, 0.8324, 0.5591], ["Ga", 0.499, 0.3331, 0.5581], ["Ga", 0.6661, 0.6668, 0.5592], ["Ga", 0.833, 0.9997, 0.5595], ["Ga", 0.6665, 0.166, 0.5585], ["Ga", 0.8332, 0.5007, 0.5593], ["Ga", 0.9986, 0.8331, 0.5592], ["Ga", 0.9992, 0.3332, 0.559], ["N", 0.0, 0.5, 0.545], ["N", 0.1667, 0.8333, 0.545], ["N", 0.0, 0.0, 0.545], ["N", 0.1667, 0.3333, 0.545], ["N", 0.3333, 0.6667, 0.545], ["N", 0.3333, 0.1667, 0.545], ["N", 0.5, 0.5, 0.545], ["N", 0.6667, 0.8333, 0.545], ["N", 0.5, 0.0, 0.545], ["N", 0.6667, 0.3333, 0.545], ["N", 0.8333, 0.6667, 0.545], ["N", 0.8333, 0.1667, 0.545], ["Ga", 0.0, 0.5, 0.502], ["Ga", 0.1667, 0.8333, 0.502], ["Ga", 0.0, 0.0, 0.502], ["Ga", 0.1667, 0.3333, 0.502], ["Ga", 0.3333, 0.6667, 0.502], ["Ga", 0.3333, 0.1667, 0.502], ["Ga", 0.5, 0.5, 0.502], ["Ga", 0.6667, 0.8333, 0.502], ["Ga", 0.5, 0.0, 0.502], ["Ga", 0.6667, 0.3333, 0.502], ["Ga", 0.8333, 0.6667, 0.502], ["Ga", 0.8333, 0.1667, 0.502], ["N", 0.1667, 0.6667, 0.488], ["N", 0.3333, 1.0, 0.488], ["N", 0.1667, 0.1667, 0.488], ["N", 0.3333, 0.5, 0.488], ["N", 0.5, 0.8333, 0.488], ["N", 0.5, 0.3333, 0.488], ["N", 0.6667, 0.6667, 0.488], ["N", 0.8333, 1.0, 0.488], ["N", 0.6667, 0.1667, 0.488], ["N", 0.8333, 0.5, 0.488], ["N", 0.0, 0.8333, 0.488], ["N", 1.0, 0.3333, 0.488], ["Ga", 0.1667, 0.6667, 0.445], ["Ga", 0.3333, 1.0, 0.445], ["Ga", 0.1667, 0.1667, 0.445], ["Ga", 0.3333, 0.5, 0.445], ["Ga", 0.5, 0.8333, 0.445], ["Ga", 0.5, 0.3333, 0.445], ["Ga", 0.6667, 0.6667, 0.445], ["Ga", 0.8333, 1.0, 0.445], ["Ga", 0.6667, 0.1667, 0.445], ["Ga", 0.8333, 0.5, 0.445], ["Ga", 0.0, 0.8333, 0.445], ["Ga", 1.0, 0.3333, 0.445], ["N", 0.0, 0.5, 0.431], ["N", 0.1667, 0.8333, 0.431], ["N", 0.0, 0.0, 0.431], ["N", 0.1667, 0.3333, 0.431], ["N", 0.3333, 0.6667, 0.431], ["N", 0.3333, 0.1667, 0.431], ["N", 0.5, 0.5, 0.431], ["N", 0.6667, 0.8333, 0.431], ["N", 0.5, 0.0, 0.431], ["N", 0.6667, 0.3333, 0.431], ["N", 0.8333, 0.6667, 0.431], ["N", 0.8333, 0.1667, 0.431], ["Ga", 0.0, 0.5, 0.388], ["Ga", 0.1667, 0.8333, 0.388], ["Ga", 0.0, 0.0, 0.388], ["Ga", 0.1667, 0.3333, 0.388], ["Ga", 0.3333, 0.6667, 0.388], ["Ga", 0.3333, 0.1667, 0.388], ["Ga", 0.5, 0.5, 0.388], ["Ga", 0.6667, 0.8333, 0.388], ["Ga", 0.5, 0.0, 0.388], ["Ga", 0.6667, 0.3333, 0.388], ["Ga", 0.8333, 0.6667, 0.388], ["Ga", 0.8333, 0.1667, 0.388], ["N", 0.1667, 0.6667, 0.3739], ["N", 0.3333, 1.0, 0.3739], ["N", 0.1667, 0.1667, 0.3739], ["N", 0.3333, 0.5, 0.3739], ["N", 0.5, 0.8333, 0.3739], ["N", 0.5, 0.3333, 0.3739], ["N", 0.6667, 0.6667, 0.3739], ["N", 0.8333, 1.0, 0.3739], ["N", 0.6667, 0.1667, 0.3739], ["N", 0.8333, 0.5, 0.3739], ["N", 0.0, 0.8333, 0.3739], ["N", 1.0, 0.3333, 0.3739], ["H", 0.3333, 1.0, 0.3515], ["H", 0.1667, 0.1667, 0.3515], ["H", 0.3333, 0.5, 0.3515], ["H", 0.5, 0.8333, 0.3515], ["H", 0.6667, 0.6667, 0.3515], ["H", 0.6667, 0.1667, 0.3515], ["H", 0.8333, 0.5, 0.3515], ["H", 0.0, 0.8333, 0.3515], ["H", 1.0, 0.3333, 0.3515], ["Ga", 0.0038, 0.5031, 0.9997], ["Ga", 0.1684, 0.8348, 0.0017], ["Ga", 0.005, 0.0004, 0.9992], ["Ga", 0.1659, 0.333, 0.0001], ["Ga", 0.3387, 0.6701, 0.0012], ["Ga", 0.332, 0.1642, 0.9993], ["Ga", 0.5056, 0.4982, 0.0006], ["Ga", 0.6724, 0.834, 0.001], ["Ga", 0.5006, 0.0018, 0.001], ["Ga", 0.6708, 0.3349, 0.0012], ["Ga", 0.8392, 0.6705, 0.9996], ["Ga", 0.834, 0.1666, 0.9981], ["N", 0.1705, 0.6679, 0.0144], ["N", 0.3342, 0.0006, 0.0149], ["N", 0.1682, 0.168, 0.0137], ["N", 0.337, 0.5007, 0.0134], ["N", 0.5052, 0.8358, 0.0142], ["N", 0.4993, 0.3295, 0.0143], ["N", 0.6702, 0.6663, 0.0143], ["N", 0.8392, 0.0034, 0.0136], ["N", 0.6702, 0.1674, 0.0143], ["N", 0.8383, 0.5039, 0.0139], ["N", 0.0021, 0.8342, 0.0149], ["N", 0.9993, 0.3341, 0.0136], ["Ga", 0.1668, 0.6666, 0.0572], ["Ga", 0.3337, 0.0006, 0.0573], ["Ga", 0.167, 0.1666, 0.0567], ["Ga", 0.3337, 0.4999, 0.0568], ["Ga", 0.5007, 0.8339, 0.0572], ["Ga", 0.4995, 0.3324, 0.057], ["Ga", 0.6672, 0.6665, 0.0571], ["Ga", 0.8348, 0.0012, 0.0566], ["Ga", 0.6679, 0.1668, 0.0569], ["Ga", 0.8342, 0.5009, 0.0569], ["Ga", 0.9997, 0.8333, 0.0573], ["Ga", 0.9994, 0.3331, 0.0566], ["N", 0.0, 0.5, 0.0711], ["N", 0.1667, 0.8333, 0.0711], ["N", 0.0, 0.0, 0.0711], ["N", 0.1667, 0.3333, 0.0711], ["N", 0.3333, 0.6667, 0.0711], ["N", 0.3333, 0.1667, 0.0711], ["N", 0.5, 0.5, 0.0711], ["N", 0.6667, 0.8333, 0.0711], ["N", 0.5, 0.0, 0.0711], ["N", 0.6667, 0.3333, 0.0711], ["N", 0.8333, 0.6667, 0.0711], ["N", 0.8333, 0.1667, 0.0711], ["Ga", 0.0, 0.5, 0.1141], ["Ga", 0.1667, 0.8333, 0.1141], ["Ga", 0.0, 0.0, 0.1141], ["Ga", 0.1667, 0.3333, 0.1141], ["Ga", 0.3333, 0.6667, 0.1141], ["Ga", 0.3333, 0.1667, 0.1141], ["Ga", 0.5, 0.5, 0.1141], ["Ga", 0.6667, 0.8333, 0.1141], ["Ga", 0.5, 0.0, 0.1141], ["Ga", 0.6667, 0.3333, 0.1141], ["Ga", 0.8333, 0.6667, 0.1141], ["Ga", 0.8333, 0.1667, 0.1141], ["N", 0.1667, 0.6667, 0.1281], ["N", 0.3333, 1.0, 0.1281], ["N", 0.1667, 0.1667, 0.1281], ["N", 0.3333, 0.5, 0.1281], ["N", 0.5, 0.8333, 0.1281], ["N", 0.5, 0.3333, 0.1281], ["N", 0.6667, 0.6667, 0.1281], ["N", 0.8333, 1.0, 0.1281], ["N", 0.6667, 0.1667, 0.1281], ["N", 0.8333, 0.5, 0.1281], ["N", 0.0, 0.8333, 0.1281], ["N", 1.0, 0.3333, 0.1281], ["Ga", 0.1667, 0.6667, 0.1711], ["Ga", 0.3333, 1.0, 0.1711], ["Ga", 0.1667, 0.1667, 0.1711], ["Ga", 0.3333, 0.5, 0.1711], ["Ga", 0.5, 0.8333, 0.1711], ["Ga", 0.5, 0.3333, 0.1711], ["Ga", 0.6667, 0.6667, 0.1711], ["Ga", 0.8333, 1.0, 0.1711], ["Ga", 0.6667, 0.1667, 0.1711], ["Ga", 0.8333, 0.5, 0.1711], ["Ga", 0.0, 0.8333, 0.1711], ["Ga", 1.0, 0.3333, 0.1711], ["N", 0.0, 0.5, 0.1851], ["N", 0.1667, 0.8333, 0.1851], ["N", 0.0, 0.0, 0.1851], ["N", 0.1667, 0.3333, 0.1851], ["N", 0.3333, 0.6667, 0.1851], ["N", 0.3333, 0.1667, 0.1851], ["N", 0.5, 0.5, 0.1851], ["N", 0.6667, 0.8333, 0.1851], ["N", 0.5, 0.0, 0.1851], ["N", 0.6667, 0.3333, 0.1851], ["N", 0.8333, 0.6667, 0.1851], ["N", 0.8333, 0.1667, 0.1851], ["Ga", 0.0, 0.5, 0.2281], ["Ga", 0.1667, 0.8333, 0.2281], ["Ga", 0.0, 0.0, 0.2281], ["Ga", 0.1667, 0.3333, 0.2281], ["Ga", 0.3333, 0.6667, 0.2281], ["Ga", 0.3333, 0.1667, 0.2281], ["Ga", 0.5, 0.5, 0.2281], ["Ga", 0.6667, 0.8333, 0.2281], ["Ga", 0.5, 0.0, 0.2281], ["Ga", 0.6667, 0.3333, 0.2281], ["Ga", 0.8333, 0.6667, 0.2281], ["Ga", 0.8333, 0.1667, 0.2281], ["N", 0.1667, 0.6667, 0.2422], ["N", 0.3333, 1.0, 0.2422], ["N", 0.1667, 0.1667, 0.2422], ["N", 0.3333, 0.5, 0.2422], ["N", 0.5, 0.8333, 0.2422], ["N", 0.5, 0.3333, 0.2422], ["N", 0.6667, 0.6667, 0.2422], ["N", 0.8333, 1.0, 0.2422], ["N", 0.6667, 0.1667, 0.2422], ["N", 0.8333, 0.5, 0.2422], ["N", 0.0, 0.8333, 0.2422], ["N", 1.0, 0.3333, 0.2422], ["H", 0.3333, 1.0, 0.2646], ["H", 0.1667, 0.1667, 0.2646], ["H", 0.3333, 0.5, 0.2646], ["H", 0.5, 0.8333, 0.2646], ["H", 0.6667, 0.6667, 0.2646], ["H", 0.6667, 0.1667, 0.2646], ["H", 0.8333, 0.5, 0.2646], ["H", 0.0, 0.8333, 0.2646], ["H", 1.0, 0.3333, 0.2646], ["O", 0.1395, 0.3057, 0.6554], ["Lu", 0.5644, 0.9273, 0.6852], ["O", 0.4146, 0.1573, 0.7126], ["O", 0.3028, 0.6347, 0.6561], ["O", 0.8403, 0.1475, 0.8573], ["O", 0.184, 0.5188, 0.9128], ["O", 0.3926, 0.7675, 0.7916], ["Hf", 0.9887, 0.331, 0.9337], ["O", 0.4345, 0.9189, 0.8358], ["Lu", 0.9739, 0.145, 0.6811], ["O", 0.5983, 0.617, 0.7649], ["O", 0.0168, 0.9772, 0.9592], ["Hf", 0.5948, 0.2515, 0.8099], ["O", 0.9931, 0.6644, 0.7096], ["O", 0.6949, 0.8449, 0.9606], ["O", 0.7764, 0.7169, 0.718], ["O", 0.6701, 0.3458, 0.9614], ["Hf", 0.6107, 0.5871, 0.8083], ["O", 0.916, 0.2397, 0.7657], ["Lu", 0.135, 0.6547, 0.6797], ["Lu", 0.2504, 0.1973, 0.811], ["O", 0.4763, 0.8118, 0.9017], ["O", 0.2125, 0.5765, 0.7122], ["Hf", 0.2897, 0.8916, 0.8069], ["O", 0.3403, 0.1009, 0.9021], ["Lu", 0.3829, 0.4483, 0.7544], ["Lu", 0.6816, 0.5109, 0.9343], ["O", 0.3392, 0.1679, 0.656], ["Lu", 0.6247, 0.9593, 0.9339], ["O", 0.1659, 0.8262, 0.9609], ["O", 0.1005, 0.2876, 0.717], ["Hf", 0.9433, 0.5641, 0.8105], ["O", 0.6678, 0.1319, 0.7035], ["O", 0.5263, 0.1786, 0.8521], ["O", 0.1609, 0.3423, 0.9597], ["O", 0.2577, 0.2263, 0.7608], ["O", 0.8409, 0.6733, 0.8075], ["O", 0.9626, 0.4726, 0.6582], ["O", 0.0946, 0.4136, 0.8258], ["O", 0.2534, 0.5321, 0.7651], ["Lu", 0.8123, 0.5388, 0.7363], ["Lu", 0.0207, 0.128, 0.7528], ["Hf", 0.3138, 0.9981, 0.6799], ["O", 0.3188, 0.1364, 0.9587], ["O", 0.4759, 0.4746, 0.6554], ["O", 0.1466, 0.6866, 0.8184], ["Lu", 0.1965, 0.4075, 0.8728], ["O", 0.6026, 0.7294, 0.832], ["Hf", 0.1778, 0.9764, 0.9313], ["O", 0.8609, 0.9964, 0.7202], ["O", 0.2151, 0.8268, 0.9072], ["O", 0.6996, 0.6808, 0.9073], ["O", 0.6444, 0.826, 0.6571], ["O", 0.3418, 0.6031, 0.8526], ["Hf", 0.4886, 0.3232, 0.6838], ["Lu", 0.0543, 0.4371, 0.7423], ["O", 0.402, 0.4649, 0.8951], ["O", 0.1495, 0.8383, 0.657], ["Lu", 0.4344, 0.2897, 0.8745], ["Lu", 0.5374, 0.6864, 0.8792], ["O", 0.0336, 0.1268, 0.8024], ["Hf", 0.9383, 0.0543, 0.8795], ["O", 0.3869, 0.4648, 0.803], ["O", 0.7828, 0.8937, 0.7842], ["O", 0.014, 0.9403, 0.9045], ["O", 0.6796, 0.4315, 0.7002], ["O", 0.9665, 0.5418, 0.7699], ["O", 0.8128, 0.3756, 0.8283], ["Hf", 0.2576, 0.0455, 0.7469], ["O", 0.8239, 0.1755, 0.657], ["Lu", 0.9065, 0.2284, 0.8146], ["O", 0.5012, 0.0102, 0.9609], ["Lu", 0.5979, 0.9045, 0.8063], ["O", 0.5371, 0.7442, 0.7135], ["O", 0.3521, 0.8626, 0.7027], ["O", 0.4659, 0.992, 0.654], ["Lu", 0.7346, 0.2637, 0.8763], ["O", 0.0592, 0.9562, 0.7637], ["O", 0.3428, 0.6751, 0.9596], ["Hf", 0.9546, 0.9059, 0.8068], ["O", 0.9876, 0.9906, 0.6579], ["O", 0.8978, 0.9271, 0.8455], ["O", 0.4295, 0.4397, 0.7089], ["O", 0.6772, 0.124, 0.7998], ["O", 0.8345, 0.1711, 0.957], ["Lu", 0.7082, 0.1796, 0.7498], ["O", 0.6109, 0.353, 0.9017], ["Lu", 0.3427, 0.4929, 0.9391], ["Lu", 0.3656, 0.7599, 0.7427], ["O", 0.236, 0.2478, 0.8544], ["O", 0.154, 0.956, 0.8197], ["O", 0.5974, 0.0954, 0.9043], ["O", 0.3954, 0.1194, 0.7934], ["O", 0.5945, 0.9304, 0.754], ["Lu", 0.2767, 0.4634, 0.6832], ["O", 0.5663, 0.4097, 0.8284], ["O", 0.6685, 0.3426, 0.7692], ["O", 0.6277, 0.3041, 0.6536], ["O", 0.0259, 0.5155, 0.9585], ["O", 0.8915, 0.381, 0.9051], ["Lu", 0.6299, 0.6528, 0.6811], ["O", 0.0507, 0.2379, 0.9018], ["O", 0.84, 0.6826, 0.9586], ["O", 0.2793, 0.8859, 0.7616], ["O", 0.861, 0.3739, 0.7211], ["O", 0.7824, 0.9568, 0.9062], ["Hf", 0.7056, 0.8268, 0.7428], ["Lu", 0.961, 0.8222, 0.6892], ["Hf", 0.1901, 0.6784, 0.9365], ["O", 0.1574, 0.9803, 0.7084], ["Hf", 0.8403, 0.8404, 0.9338], ["O", 0.8105, 0.6806, 0.6571], ["Lu", 0.4094, 0.9518, 0.8814], ["Hf", 0.2765, 0.5747, 0.8119], ["O", 0.5111, 0.4911, 0.9599], ["Lu", 0.5147, 0.1828, 0.9367], ["Hf", 0.7804, 0.3167, 0.6804]]}, "structure_after_r2scan": {"lattice_angstrom": [[9.567, 5.524, 0.0], [-9.567, 5.524, 0.0], [0.0, 0.0, 45.54]], "sites_fractional": [["Ga", 0.9902, 0.4928, 0.617], ["Ga", 0.1594, 0.832, 0.6151], ["Ga", 0.9949, 0.9958, 0.6174], ["Ga", 0.1594, 0.3279, 0.6152], ["Ga", 0.3277, 0.6613, 0.6165], ["Ga", 0.3289, 0.1661, 0.6152], ["Ga", 0.4927, 0.4952, 0.6146], ["Ga", 0.6611, 0.8317, 0.6165], ["Ga", 0.4933, 0.9979, 0.6141], ["Ga", 0.6578, 0.3285, 0.6136], ["Ga", 0.826, 0.6655, 0.6177], ["Ga", 0.8282, 0.1652, 0.6157], ["N", 0.1587, 0.6629, 0.6032], ["N", 0.3259, 0.9979, 0.6013], ["N", 0.161, 0.1617, 0.6019], ["N", 0.3266, 0.4951, 0.6015], ["N", 0.4934, 0.8295, 0.602], ["N", 0.4936, 0.3306, 0.6006], ["N", 0.6599, 0.6643, 0.6022], ["N", 0.8292, 0.9983, 0.6027], ["N", 0.6623, 0.1634, 0.6011], ["N", 0.827, 0.4988, 0.6026], ["N", 0.9928, 0.8299, 0.6022], ["N", 0.9944, 0.3313, 0.6016], ["Ga", 0.1656, 0.666, 0.5597], ["Ga", 0.3322, 0.9999, 0.5587], ["Ga", 0.1657, 0.1657, 0.5592], ["Ga", 0.3324, 0.4994, 0.559], ["Ga", 0.4993, 0.8324, 0.5592], ["Ga", 0.499, 0.3331, 0.5583], ["Ga", 0.6663, 0.6667, 0.5594], ["Ga", 0.8331, 0.9998, 0.5596], ["Ga", 0.6666, 0.1662, 0.5586], ["Ga", 0.8332, 0.5009, 0.5595], ["Ga", 0.9987, 0.833, 0.5594], ["Ga", 0.9994, 0.3334, 0.559], ["N", 0.0, 0.5, 0.545], ["N", 0.1667, 0.8333, 0.545], ["N", 0.0, 0.0, 0.545], ["N", 0.1667, 0.3333, 0.545], ["N", 0.3333, 0.6667, 0.545], ["N", 0.3333, 0.1667, 0.545], ["N", 0.5, 0.5, 0.545], ["N", 0.6667, 0.8333, 0.545], ["N", 0.5, 0.0, 0.545], ["N", 0.6667, 0.3333, 0.545], ["N", 0.8333, 0.6667, 0.545], ["N", 0.8333, 0.1667, 0.545], ["Ga", 0.0, 0.5, 0.502], ["Ga", 0.1667, 0.8333, 0.502], ["Ga", 0.0, 0.0, 0.502], ["Ga", 0.1667, 0.3333, 0.502], ["Ga", 0.3333, 0.6667, 0.502], ["Ga", 0.3333, 0.1667, 0.502], ["Ga", 0.5, 0.5, 0.502], ["Ga", 0.6667, 0.8333, 0.502], ["Ga", 0.5, 0.0, 0.502], ["Ga", 0.6667, 0.3333, 0.502], ["Ga", 0.8333, 0.6667, 0.502], ["Ga", 0.8333, 0.1667, 0.502], ["N", 0.1667, 0.6667, 0.488], ["N", 0.3333, 1.0, 0.488], ["N", 0.1667, 0.1667, 0.488], ["N", 0.3333, 0.5, 0.488], ["N", 0.5, 0.8333, 0.488], ["N", 0.5, 0.3333, 0.488], ["N", 0.6667, 0.6667, 0.488], ["N", 0.8333, 1.0, 0.488], ["N", 0.6667, 0.1667, 0.488], ["N", 0.8333, 0.5, 0.488], ["N", 0.0, 0.8333, 0.488], ["N", 1.0, 0.3333, 0.488], ["Ga", 0.1667, 0.6667, 0.445], ["Ga", 0.3333, 1.0, 0.445], ["Ga", 0.1667, 0.1667, 0.445], ["Ga", 0.3333, 0.5, 0.445], ["Ga", 0.5, 0.8333, 0.445], ["Ga", 0.5, 0.3333, 0.445], ["Ga", 0.6667, 0.6667, 0.445], ["Ga", 0.8333, 1.0, 0.445], ["Ga", 0.6667, 0.1667, 0.445], ["Ga", 0.8333, 0.5, 0.445], ["Ga", 0.0, 0.8333, 0.445], ["Ga", 1.0, 0.3333, 0.445], ["N", 0.0, 0.5, 0.431], ["N", 0.1667, 0.8333, 0.431], ["N", 0.0, 0.0, 0.431], ["N", 0.1667, 0.3333, 0.431], ["N", 0.3333, 0.6667, 0.431], ["N", 0.3333, 0.1667, 0.431], ["N", 0.5, 0.5, 0.431], ["N", 0.6667, 0.8333, 0.431], ["N", 0.5, 0.0, 0.431], ["N", 0.6667, 0.3333, 0.431], ["N", 0.8333, 0.6667, 0.431], ["N", 0.8333, 0.1667, 0.431], ["Ga", 0.0, 0.5, 0.388], ["Ga", 0.1667, 0.8333, 0.388], ["Ga", 0.0, 0.0, 0.388], ["Ga", 0.1667, 0.3333, 0.388], ["Ga", 0.3333, 0.6667, 0.388], ["Ga", 0.3333, 0.1667, 0.388], ["Ga", 0.5, 0.5, 0.388], ["Ga", 0.6667, 0.8333, 0.388], ["Ga", 0.5, 0.0, 0.388], ["Ga", 0.6667, 0.3333, 0.388], ["Ga", 0.8333, 0.6667, 0.388], ["Ga", 0.8333, 0.1667, 0.388], ["N", 0.1667, 0.6667, 0.3739], ["N", 0.3333, 1.0, 0.3739], ["N", 0.1667, 0.1667, 0.3739], ["N", 0.3333, 0.5, 0.3739], ["N", 0.5, 0.8333, 0.3739], ["N", 0.5, 0.3333, 0.3739], ["N", 0.6667, 0.6667, 0.3739], ["N", 0.8333, 1.0, 0.3739], ["N", 0.6667, 0.1667, 0.3739], ["N", 0.8333, 0.5, 0.3739], ["N", 0.0, 0.8333, 0.3739], ["N", 1.0, 0.3333, 0.3739], ["H", 0.3333, 1.0, 0.3515], ["H", 0.1667, 0.1667, 0.3515], ["H", 0.3333, 0.5, 0.3515], ["H", 0.5, 0.8333, 0.3515], ["H", 0.6667, 0.6667, 0.3515], ["H", 0.6667, 0.1667, 0.3515], ["H", 0.8333, 0.5, 0.3515], ["H", 0.0, 0.8333, 0.3515], ["H", 1.0, 0.3333, 0.3515], ["Ga", 0.0079, 0.5056, 0.9996], ["Ga", 0.1711, 0.8366, 0.0016], ["Ga", 0.0091, 0.0028, 0.9994], ["Ga", 0.17, 0.3355, 0.0004], ["Ga", 0.3422, 0.6726, 0.0013], ["Ga", 0.3365, 0.1666, 0.9995], ["Ga", 0.5089, 0.5011, 0.0011], ["Ga", 0.6768, 0.8365, 0.001], ["Ga", 0.5044, 0.0039, 0.001], ["Ga", 0.6742, 0.3379, 0.0014], ["Ga", 0.8425, 0.6725, 0.9996], ["Ga", 0.8378, 0.1696, 0.9983], ["N", 0.174, 0.6702, 0.0145], ["N", 0.3375, 0.0021, 0.0149], ["N", 0.1724, 0.1704, 0.0138], ["N", 0.3402, 0.5033, 0.0137], ["N", 0.5092, 0.8379, 0.0142], ["N", 0.5028, 0.3323, 0.0145], ["N", 0.6741, 0.6689, 0.0144], ["N", 0.8431, 0.0061, 0.0136], ["N", 0.6735, 0.1699, 0.0143], ["N", 0.8424, 0.5064, 0.0139], ["N", 0.0052, 0.8361, 0.0149], ["N", 0.0033, 0.3366, 0.0136], ["Ga", 0.1671, 0.6669, 0.0572], ["Ga", 0.3339, 0.0006, 0.0572], ["Ga", 0.1673, 0.1668, 0.0567], ["Ga", 0.334, 0.5001, 0.0568], ["Ga", 0.5014, 0.8342, 0.0571], ["Ga", 0.4997, 0.3325, 0.057], ["Ga", 0.6679, 0.667, 0.0571], ["Ga", 0.8353, 0.0017, 0.0565], ["Ga", 0.6681, 0.1671, 0.0569], ["Ga", 0.8349, 0.5014, 0.0568], ["Ga", 0.0001, 0.8336, 0.0572], ["Ga", 0.9997, 0.3334, 0.0565], ["N", 0.0, 0.5, 0.0711], ["N", 0.1667, 0.8333, 0.0711], ["N", 0.0, 0.0, 0.0711], ["N", 0.1667, 0.3333, 0.0711], ["N", 0.3333, 0.6667, 0.0711], ["N", 0.3333, 0.1667, 0.0711], ["N", 0.5, 0.5, 0.0711], ["N", 0.6667, 0.8333, 0.0711], ["N", 0.5, 0.0, 0.0711], ["N", 0.6667, 0.3333, 0.0711], ["N", 0.8333, 0.6667, 0.0711], ["N", 0.8333, 0.1667, 0.0711], ["Ga", 0.0, 0.5, 0.1141], ["Ga", 0.1667, 0.8333, 0.1141], ["Ga", 0.0, 0.0, 0.1141], ["Ga", 0.1667, 0.3333, 0.1141], ["Ga", 0.3333, 0.6667, 0.1141], ["Ga", 0.3333, 0.1667, 0.1141], ["Ga", 0.5, 0.5, 0.1141], ["Ga", 0.6667, 0.8333, 0.1141], ["Ga", 0.5, 0.0, 0.1141], ["Ga", 0.6667, 0.3333, 0.1141], ["Ga", 0.8333, 0.6667, 0.1141], ["Ga", 0.8333, 0.1667, 0.1141], ["N", 0.1667, 0.6667, 0.1281], ["N", 0.3333, 1.0, 0.1281], ["N", 0.1667, 0.1667, 0.1281], ["N", 0.3333, 0.5, 0.1281], ["N", 0.5, 0.8333, 0.1281], ["N", 0.5, 0.3333, 0.1281], ["N", 0.6667, 0.6667, 0.1281], ["N", 0.8333, 1.0, 0.1281], ["N", 0.6667, 0.1667, 0.1281], ["N", 0.8333, 0.5, 0.1281], ["N", 0.0, 0.8333, 0.1281], ["N", 1.0, 0.3333, 0.1281], ["Ga", 0.1667, 0.6667, 0.1711], ["Ga", 0.3333, 1.0, 0.1711], ["Ga", 0.1667, 0.1667, 0.1711], ["Ga", 0.3333, 0.5, 0.1711], ["Ga", 0.5, 0.8333, 0.1711], ["Ga", 0.5, 0.3333, 0.1711], ["Ga", 0.6667, 0.6667, 0.1711], ["Ga", 0.8333, 1.0, 0.1711], ["Ga", 0.6667, 0.1667, 0.1711], ["Ga", 0.8333, 0.5, 0.1711], ["Ga", 0.0, 0.8333, 0.1711], ["Ga", 1.0, 0.3333, 0.1711], ["N", 0.0, 0.5, 0.1851], ["N", 0.1667, 0.8333, 0.1851], ["N", 0.0, 0.0, 0.1851], ["N", 0.1667, 0.3333, 0.1851], ["N", 0.3333, 0.6667, 0.1851], ["N", 0.3333, 0.1667, 0.1851], ["N", 0.5, 0.5, 0.1851], ["N", 0.6667, 0.8333, 0.1851], ["N", 0.5, 0.0, 0.1851], ["N", 0.6667, 0.3333, 0.1851], ["N", 0.8333, 0.6667, 0.1851], ["N", 0.8333, 0.1667, 0.1851], ["Ga", 0.0, 0.5, 0.2281], ["Ga", 0.1667, 0.8333, 0.2281], ["Ga", 0.0, 0.0, 0.2281], ["Ga", 0.1667, 0.3333, 0.2281], ["Ga", 0.3333, 0.6667, 0.2281], ["Ga", 0.3333, 0.1667, 0.2281], ["Ga", 0.5, 0.5, 0.2281], ["Ga", 0.6667, 0.8333, 0.2281], ["Ga", 0.5, 0.0, 0.2281], ["Ga", 0.6667, 0.3333, 0.2281], ["Ga", 0.8333, 0.6667, 0.2281], ["Ga", 0.8333, 0.1667, 0.2281], ["N", 0.1667, 0.6667, 0.2422], ["N", 0.3333, 1.0, 0.2422], ["N", 0.1667, 0.1667, 0.2422], ["N", 0.3333, 0.5, 0.2422], ["N", 0.5, 0.8333, 0.2422], ["N", 0.5, 0.3333, 0.2422], ["N", 0.6667, 0.6667, 0.2422], ["N", 0.8333, 1.0, 0.2422], ["N", 0.6667, 0.1667, 0.2422], ["N", 0.8333, 0.5, 0.2422], ["N", 0.0, 0.8333, 0.2422], ["N", 1.0, 0.3333, 0.2422], ["H", 0.3333, 1.0, 0.2646], ["H", 0.1667, 0.1667, 0.2646], ["H", 0.3333, 0.5, 0.2646], ["H", 0.5, 0.8333, 0.2646], ["H", 0.6667, 0.6667, 0.2646], ["H", 0.6667, 0.1667, 0.2646], ["H", 0.8333, 0.5, 0.2646], ["H", 0.0, 0.8333, 0.2646], ["H", 1.0, 0.3333, 0.2646], ["O", 0.1424, 0.3074, 0.6553], ["Lu", 0.5737, 0.9339, 0.6851], ["O", 0.4231, 0.1597, 0.7123], ["O", 0.3049, 0.6331, 0.6561], ["O", 0.8596, 0.1585, 0.858], ["O", 0.1961, 0.5279, 0.9123], ["O", 0.4087, 0.7721, 0.7914], ["Hf", 0.9992, 0.3367, 0.934], ["O", 0.4499, 0.9246, 0.8357], ["Lu", 0.9776, 0.1472, 0.681], ["O", 0.6125, 0.6252, 0.7657], ["O", 0.0289, 0.9837, 0.9596], ["Hf", 0.6098, 0.2583, 0.8105], ["O", 0.0017, 0.6705, 0.7097], ["O", 0.7072, 0.8513, 0.9609], ["O", 0.7818, 0.7156, 0.7184], ["O", 0.6762, 0.3551, 0.9618], ["Hf", 0.6267, 0.5935, 0.8088], ["O", 0.93, 0.2433, 0.7658], ["Lu", 0.1413, 0.6576, 0.6801], ["Lu", 0.2651, 0.2033, 0.8111], ["O", 0.4904, 0.819, 0.9013], ["O", 0.2235, 0.5821, 0.7124], ["Hf", 0.3056, 0.8993, 0.8068], ["O", 0.3552, 0.1118, 0.9023], ["Lu", 0.3976, 0.453, 0.755], ["Lu", 0.6863, 0.5196, 0.9342], ["O", 0.3459, 0.1708, 0.6561], ["Lu", 0.6363, 0.9637, 0.9336], ["O", 0.1739, 0.8302, 0.961], ["O", 0.1107, 0.2905, 0.7165], ["Hf", 0.9588, 0.5702, 0.8107], ["O", 0.6804, 0.1365, 0.7042], ["O", 0.54, 0.1844, 0.8525], ["O", 0.1703, 0.3488, 0.96], ["O", 0.2722, 0.2312, 0.7606], ["O", 0.8568, 0.6798, 0.8078], ["O", 0.9674, 0.4759, 0.6582], ["O", 0.1074, 0.4228, 0.8265], ["O", 0.2659, 0.5352, 0.7653], ["Lu", 0.8226, 0.5432, 0.7366], ["Lu", 0.0342, 0.1308, 0.7527], ["Hf", 0.3194, 0.0003, 0.6798], ["O", 0.3319, 0.1427, 0.959], ["O", 0.4801, 0.4773, 0.6556], ["O", 0.1627, 0.693, 0.8177], ["Lu", 0.2088, 0.4153, 0.8724], ["O", 0.6231, 0.7387, 0.832], ["Hf", 0.1922, 0.984, 0.9314], ["O", 0.8772, 0.9949, 0.7196], ["O", 0.2327, 0.8384, 0.9074], ["O", 0.7144, 0.6916, 0.9069], ["O", 0.6473, 0.8276, 0.6569], ["O", 0.3579, 0.6096, 0.8521], ["Hf", 0.4963, 0.3261, 0.684], ["Lu", 0.0661, 0.4403, 0.7423], ["O", 0.4168, 0.4736, 0.8951], ["O", 0.1546, 0.84, 0.6571], ["Lu", 0.4504, 0.3001, 0.8743], ["Lu", 0.5509, 0.6935, 0.8787], ["O", 0.0501, 0.1343, 0.8025], ["Hf", 0.9572, 0.0653, 0.8802], ["O", 0.402, 0.4693, 0.8035], ["O", 0.8022, 0.9032, 0.7839], ["O", 0.0288, 0.948, 0.905], ["O", 0.6862, 0.429, 0.7012], ["O", 0.9776, 0.5435, 0.7702], ["O", 0.8283, 0.3829, 0.8288], ["Hf", 0.27, 0.0487, 0.7467], ["O", 0.8258, 0.1758, 0.6568], ["Lu", 0.9237, 0.2348, 0.815], ["O", 0.5128, 0.0154, 0.9609], ["Lu", 0.6138, 0.9111, 0.8058], ["O", 0.5489, 0.7533, 0.7141], ["O", 0.3619, 0.8684, 0.703], ["O", 0.4726, 0.9953, 0.6539], ["Lu", 0.7506, 0.2734, 0.8762], ["O", 0.0752, 0.9614, 0.7645], ["O", 0.3508, 0.6808, 0.9599], ["Hf", 0.9705, 0.9116, 0.8075], ["O", 0.9921, 0.9932, 0.6578], ["O", 0.9178, 0.9386, 0.846], ["O", 0.4423, 0.4477, 0.7091], ["O", 0.6941, 0.1324, 0.8007], ["O", 0.8435, 0.1786, 0.9573], ["Lu", 0.7228, 0.1859, 0.7504], ["O", 0.6267, 0.3618, 0.9018], ["Lu", 0.3503, 0.4997, 0.9388], ["Lu", 0.3788, 0.764, 0.7425], ["O", 0.2493, 0.2551, 0.8546], ["O", 0.1697, 0.9615, 0.8203], ["O", 0.6143, 0.1039, 0.9043], ["O", 0.4107, 0.1261, 0.7939], ["O", 0.6112, 0.9393, 0.7549], ["Lu", 0.2816, 0.4626, 0.6835], ["O", 0.583, 0.4178, 0.8294], ["O", 0.681, 0.3489, 0.7698], ["O", 0.635, 0.3089, 0.6538], ["O", 0.038, 0.5205, 0.9588], ["O", 0.9077, 0.3901, 0.9049], ["Lu", 0.6335, 0.6554, 0.6815], ["O", 0.0685, 0.2477, 0.9027], ["O", 0.8488, 0.6881, 0.9587], ["O", 0.296, 0.8925, 0.7618], ["O", 0.8733, 0.3793, 0.7211], ["O", 0.802, 0.9712, 0.9071], ["Hf", 0.7192, 0.8323, 0.7431], ["Lu", 0.9664, 0.8274, 0.6898], ["Hf", 0.2003, 0.6854, 0.9361], ["O", 0.1651, 0.9824, 0.7087], ["Hf", 0.8545, 0.8495, 0.9339], ["O", 0.8145, 0.6831, 0.6575], ["Lu", 0.4257, 0.9636, 0.8809], ["Hf", 0.2901, 0.5812, 0.8117], ["O", 0.5185, 0.5023, 0.9605], ["Lu", 0.5283, 0.1892, 0.9366], ["Hf", 0.7878, 0.3218, 0.6807]]}, "definitions": "The barrier for holes is the channel's valence edge less the insulator's, and that for electrons is the insulator's conduction edge less the channel's. By our own rule, the glass's valence edge passes over one filled level for every 20 anions, which in oxides usually puts it 0.2 to 0.7 eV under the highest, and with nitrogen can put it further. Its conduction edge passes over up to as many empty levels that are spread over fewer than ten atoms.", "run_times": ["r²SCAN and HSE06 on the channel's crystal (4 atoms): 11 s on 16 vCPUs (Intel Xeon).", "melt, quench and vibrations of the glass with PET-MAD, 6 runs (100 atoms): 802 to 2,459 s each on 4 vCPUs (AMD EPYC, Intel Xeon).", "r²SCAN relaxation of the glass in the DFT code, 6 runs (100 atoms): 133 to 965 s each on 16 vCPUs (AMD EPYC, Intel Xeon).", "levels of the glass in the DFT code, once with HSE06 and twice with dielectric-dependent PBE0, 6 runs (100 atoms): 491 to 914 s each on 16 vCPUs (AMD EPYC).", "melt and quench of the insulator on the channel with PET-MAD, 10 runs (285 atoms): 1,176 to 3,725 s each on 16 vCPUs (AMD EPYC, Intel Xeon).", "r²SCAN relaxation of the stack in the DFT code, 10 runs (375 atoms): 430 to 641 s each on 16 vCPUs (AMD EPYC, Intel Xeon)."]}